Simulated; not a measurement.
{"fragment": "cyclo[C(CHCH3)CHCHCHCH]", "formula": "C7H8", "face": "Rh(100)", "about": "Part of a network of reactions for the thermal atomic layer deposition of Rh on itself. The slab was cut from the crystal at rev-vdW-DF2's lattice (a = 3.811 Å), and is 7.6 Å thick, with its lowest 60% of atoms held. In rev-vdW-DF2 its surface energy is 14% above that of the lowest face that was tried, (111). In rev-vdW-DF2's tests of this slab with Cl, CO and an adatom, a finer k-mesh than the energies' moved an energy of adsorption by up to 0.01 eV (0.6%), a wider cell (where the site was the same) by 0.007 eV (0.4%), and more held layers by 0.02 eV (1.1%), where the percentages are of those energies' mean size.", "method": "Plane-wave PAW DFT. rev-vdW-DF2 made the structures and vibrations, from starts that learned potentials proposed, and r²SCAN+rVV10, optB88-vdW and RPBE are single points on those structures. optB88-vdW is close kin to rev-vdW-DF2, so their agreement shows little, and RPBE has no dispersion, so it binds large fragments too weakly. A star marks what is adsorbed. Each fragment is alone in its cell on a clean face, where a film that grows is crowded and rough. Energies are electronic, with no zero-point energy unless they say so. The slab is Rh80, with its lowest 48 atoms held, in a cell of 1.16 nm² by 25 Å, with a dipole correction. Its k-mesh is 2×2 shifted for structures and 3×3 for energies, which are extrapolated from a Gaussian smearing of 0.2 eV. Each energy had a search for lower electronic states. rev-vdW-DF2's also tested for a magnet, and the other methods have spin only where it found one. Free molecules and solids were relaxed in rev-vdW-DF2 too, in cells and meshes of their own, and each method has one cutoff for them and the slab. Atoms count as bonded within 1.22 times the sum of their covalent radii plus 0.1 Å, and hollows of different stacking aren't told apart. Wavenumbers are with the slab held still, so by the reduced mass the stretch of a bond to one of its atoms is too low, by up to about half where that atom is much the lighter.", "search": "The learned potential PET-MAD relaxed 112 starts, which were made by docking it at random sites. It then tried 96 changes to the lowest. Another learned potential relaxed 144 more starts. DFT relaxed 3 of the proposed structures.", "known_errors": ["Against 9 binding energies of H, O and small molecules on Ru, Rh and Ir, derived from measurements, the mean absolute error was 0.33 eV (29% of the mean size) in rev-vdW-DF2, 0.49 (43%) in r²SCAN+rVV10, 0.33 (29%) in optB88-vdW and 0.29 (25%) in RPBE. In rev-vdW-DF2, all of them were too strong. RPBE's error is mostly that of NH₃ and two alkanes, which it binds too weakly or not at all. In rev-vdW-DF2, 7 differences between them of over 0.2 eV (0.61 on average) were 25% off, and 100% had the right sign. So rev-vdW-DF2 missed our pass mark (0.2 eV and 25%, with differences under 50% off and 85% right in sign). Trends between faces are barely tested. No measured case had a halogen, a precursor or a large ligand, or was on Mo or a compound.", "A random 75 early fragments were searched again, about three times as hard and from another seed. In rev-vdW-DF2 that found a state over 0.1 eV lower (3% of a mean formation energy) in 6 of them, by at most 0.8 eV. The larger ones among them had had about 50 to 65 starts on PET-MAD, where later ones have 112."], "first_starts_that_became_something_else_on_PET-MAD": {"cyclo[C(CHCH3)CCHCHCH]* + H*": 4, "cyclo[C(CHCH3)CHCCHCH]* + H*": 3, "cyclo[C(CCH3)CHCHCHCH]* + H*": 1}, "adsorption_energy_eV": {"reaction": "cyclo[C(CHCH3)CHCHCHCH](g) → cyclo[C(CHCH3)CHCHCHCH]*", "rev-vdW-DF2": -4.02, "r²SCAN+rVV10": -4.57, "optB88-vdW": -3.89, "RPBE": -2.09, "range": "2.48 eV, 68% of their mean size (0.68 eV without RPBE)", "signs": "agree"}, "formation_energy_eV": {"reaction": "7 CH4(g) → cyclo[C(CHCH3)CHCHCHCH]* + 10 H2(g)", "rev-vdW-DF2": 4.25, "r²SCAN+rVV10": 4.77, "optB88-vdW": 4.32, "RPBE": 6.94, "range": "2.69 eV, 53% of their mean size (0.52 eV without RPBE)", "signs": "agree"}, "desorption": {"about": "Whole, by detailed balance with an ideal gas, assuming that every collision sticks with no barrier, on 15 sites a nm². It may react sooner. The adsorbate's atoms vibrate harmonically on a rigid slab, with imaginary modes and those under 50 cm⁻¹ raised to that, which understates the entropy of what is loosely bound.", "°C": [200, 300, 400], "rev-vdW-DF2_zero_point_change_on_adsorbing_eV": -0.01, "free_energy_of_adsorption_at_10_Pa_eV": {"rev-vdW-DF2": [-2.59, -2.29, -2.0], "r²SCAN+rVV10": [-3.14, -2.84, -2.54], "optB88-vdW": [-2.46, -2.16, -1.86], "RPBE": [-0.66, -0.36, -0.06]}, "log10_rate_constant_per_s": {"rev-vdW-DF2": [-23.7, -16.3, -11.1], "r²SCAN+rVV10": [-29.5, -21.1, -15.2], "optB88-vdW": [-22.3, -15.1, -10.1], "RPBE": [-3.1, 0.7, 3.4], "range": [26.4, 21.8, 18.6], "range_without_RPBE": [7.2, 6.0, 5.1]}}, "in_rev-vdW-DF2": {"bonded": "C to 1 Rh (×6)", "bonds_to_the_slab_Å": {"C5–Rh(s)": [2.15], "C7–Rh(s)": [2.23], "C8–Rh(s)": [2.13], "C10–Rh(s)": [2.23], "C12–Rh(s)": [2.21], "C14–Rh(s)": [2.12]}, "own_bonds_Å": {"C1–C5": 1.5, "C5–C7": 1.43, "C7–C8": 1.48, "C8–C10": 1.47, "C10–C12": 1.43, "C7–C14": 1.48, "C12–C14": 1.47}, "bader_charge_e": -0.17, "bader_charges_e": {"C1": 0.02, "C5": -0.06, "C7": -0.07, "C8": -0.1, "C10": -0.09, "C12": -0.09, "C14": -0.09}, "work_function_eV": {"clean": 5.37, "with_it": 4.44}, "d_band_centre_of_the_bonded_atoms_when_clean_eV": -1.69, "largest_move_of_a_slab_atom_Å": 0.16, "wavenumbers_cm-1": "62 96 109 170 185 218 314 344 374 413 440 578 601 635 755 762 769 796 844 860 876 944 961 969 1003 1033 1052 1155 1199 1238 1295 1317 1345 1348 1403 1418 1452 2891 2940 2967 2993 3012 3027 3089 3101", "poses_and_their_eV_above_it_on_the_structures_mesh": [["C to 1 Rh (×6)", 0.0], ["C to 1 Rh (×6)", 0.28]], "structure_Å": "C1 0.00 0.00 2.88; H2 0.96 0.42 2.55; H3 -0.80 0.72 2.63; H4 0.03 -0.07 3.99; C5 -0.28 -1.35 2.28; H6 -1.27 -1.76 2.53; C7 0.74 -2.32 2.07; C8 2.20 -2.08 2.07; H9 2.62 -1.22 2.61; C10 2.84 -3.39 2.16; H11 3.86 -3.53 2.53; C12 1.83 -4.41 2.15; H13 1.98 -5.43 2.53; C14 0.51 -3.79 2.05; H15 -0.35 -4.20 2.60; Rh(s) -0.06 -1.53 0.15; Rh(s) 2.67 -1.57 0.06; Rh(s) 2.71 -4.29 0.12; Rh(s) -0.01 -4.25 0.05"}, "run_times": ["a search for a fragment's poses with the learned potential PET-MAD (95 atoms): 783 s on 16 vCPUs (AMD EPYC).", "relaxations with a learned potential, and not DFT (95 atoms): 36 s on one shared H100.", "rev-vdW-DF2 relaxation of a slab, 4 runs (80 to 95 atoms): 67 to 380 s each on 16 vCPUs (AMD EPYC, Intel Xeon).", "rev-vdW-DF2 single point on a slab, with a search for lower electronic states, 3 runs (80 to 95 atoms): 36 to 726 s each on 16 vCPUs (AMD EPYC, Intel Xeon).", "r²SCAN+rVV10 single point on a slab, with a search for lower electronic states, 2 runs (80 to 95 atoms): 157 to 267 s each on 16 vCPUs (AMD EPYC).", "optB88-vdW single point on a slab, with a search for lower electronic states, 2 runs (80 to 95 atoms): 129 to 276 s each on 16 vCPUs (Intel Xeon).", "RPBE single point on a slab, with a search for lower electronic states, 2 runs (80 to 95 atoms): 73 to 153 s each on 16 vCPUs (AMD EPYC, Intel Xeon).", "rev-vdW-DF2 force constants of an adsorbate by finite differences in the DFT code, 3 runs (95 atoms): 506 to 970 s each on 16 vCPUs (AMD EPYC, Intel Xeon)."]}